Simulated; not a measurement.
{"formula": "Hf4NbC5", "space_group": "I4/m", "property": "electric field gradients and quadrupole couplings", "method": {"name": "r²SCAN", "program": "dft", "known_error": "In our tests on 74 crystals, 83 quadrupole couplings of various elements lay typically 10% from the measured ones, and within 25% four times in five, though small ones can be far off."}, "notes": ["The gradients are for atoms at rest. Vzz is the tensor's principal value of largest size. A coupling is the size of eQVzz/h, for the isotope's tabulated quadrupole moment Q (Stone, IAEA, INDC(NDS)-0833, 2021). A site's number counts its element's sites in the structure's order.", "Spin–orbit coupling is left out, which can move the gradients at and beside Hf. In our tests it moved some heavy elements' by next to nothing, and Bi's in Bi₂Se₃ by over half."], "caution": "Some of these results are doubtful; see the notes after them.", "structure": {"cell": {"a": 7.279, "c": 4.606}, "sites": [["Hf", "8h", 0.2004, 0.4005, 0], ["Nb", "2a", 0, 0, 0], ["C", "2b", 0, 0, 0.5], ["C", "8h", 0.0992, 0.7037, 0]], "relaxed_in": "r²SCAN", "starting_structure": "a calculated one from the Alexandria database"}, "values": {"sites": {"Hf": {"Vzz_1e21_V_per_m2": 2.33, "asymmetry": 0.19, "isotope": "177Hf", "quadrupole_coupling_size_MHz": 190, "highest_NQR_line_MHz": 40.6}, "Nb": {"Vzz_1e21_V_per_m2": 2.9, "asymmetry": 0.0, "Vzz_axis": "along c (towards a neighbouring C)", "isotope": "93Nb", "quadrupole_coupling_size_MHz": 22.5, "highest_NQR_line_MHz": 3.75}, "C1": {"Vzz_1e21_V_per_m2": 0.45, "asymmetry": 0.0}, "C2": {"Vzz_1e21_V_per_m2": 0.2, "asymmetry": 0.16}}}, "ground_state": {"method": "r²SCAN", "program": "dft", "energy_above_hull_meV_per_atom": 2, "magnetic_order": "none"}, "notes_on_the_results": {"notes": ["By Löwdin's projections, Nb's d orbitals hold 3.78 electrons, and dxy + dx²−y² − (dxz + dyz)/2 − dz² is +0.01, with z along the axis of Vzz. These counts move charge from anions to cations, so they compare only between sites with like neighbours, and to about 0.03 electron. A positive imbalance makes Vzz more positive, but uneven p orbitals, which aren't counted, often outweigh it.", "At Hf, C1 and C2, a coarser mesh of k-points may change the gradient by up to a quarter, or by 0.04 × 10²¹ V/m² where it is small."]}, "run_times": {"this_property": ["r²SCAN single point with electric field gradients, 2 runs (10 atoms): 13 s (3,072 k-points) and 15 s (2,048 k-points) on 16 vCPUs (AMD EPYC).", "r²SCAN single point (10 atoms, 768 k-points): 30 s on 4 vCPUs (AMD EPYC).", "Together these used 9.5 vCPU-minutes."]}}